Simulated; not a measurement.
{"formula": "LuCuB5O10", "space_group": "Ibam", "property": "magnetic ordering temperature, exchange couplings and magnons", "method": {"name": "r²SCAN+U (U = 3 eV on Cu) fit to collinear orders' energies, with a classical Monte Carlo", "program": "The DFT code and UppASD 6.0.2", "known_error": "Our tests had too few crystals with such spins to give its error."}, "notes": ["These values belong to the calculated collinear order, which may well not be the real one, and another order would have others.", "The couplings are from the energies of collinear orders, with the relaxed crystal held. 15 runs were made, in cells of up to 68 atoms. The k-meshes have 15 to 32 points.", "Without a U, this fit gave KCuF₃ five times its measured temperature, so with spins on Cu its temperatures may be far too high.", "The remaining notes are on the crystal's structure and ground state.", "In our tests on ten oxides and oxychlorides of divalent Cu, the gap in r²SCAN with a U missed measured ones by 0.4 eV on average, and was from 1.0 too narrow to 0.4 too wide.", "r²SCAN+U can choose the wrong magnetic order, or give one to a crystal that really has none."], "caution": "The crystal's structure or ground state is in some doubt; see the notes after the results.", "structure": {"cell": {"a": 6.167, "b": 8.48, "c": 12.6}, "sites": [["Lu", "4a", 0, 0, 0.25], ["Cu", "4c", 0, 0, 0], ["B", "4b", 0.5, 0, 0.25], ["B", "16k", 0.1181, 0.3078, 0.0993], ["O", "8j", 0.1499, 0.3745, 0], ["O", "16k", 0.0643, 0.1555, 0.1121], ["O", "16k", 0.1512, 0.4054, 0.1862]], "relaxed_in": "r²SCAN+U (U = 3 eV on Cu)", "starting_structure": "a measured one from the Crystallography Open Database"}, "values": {"curie_temperature_K": null}, "ground_state": {"method": "r²SCAN+U", "program": "dft", "energy_above_hull_meV_per_atom": 20, "magnetic_order": "ferromagnetic", "kind_of_order_is_decided_in_this_method": false}, "notes_on_the_results": {"notes": ["They are fitted to E = −Σ J e·e over pairs of unit vectors, so a positive J favours parallel spins. There are 7 couplings, out to 8.8 Å, which take in those of longer bonds. Of the couplings, 2 are too small to tell from none, and taken as none. The fit misses the energies by 0.00 meV per spin, where those energies span 0.04 meV per spin. The spins are Cu 1.0 μB, by the orders' net moments.", "No coupling reaches 0.01 meV, so its spins are as good as free, and there are no values.", "The remaining notes are on the crystal's structure and ground state.", "The crystal's relaxation began in space group Iba2 with 34 atoms in the primitive cell, and ended within 0.03 Å of the higher symmetry of space group Ibam.", "The magnetic order is undecided, since the lowest states are too close to rank with confidence.", "The gap depends on the order: in r²SCAN+U and on the same k-points, another state, with opposed spins and no net moment, has a gap that is 0.09 eV wider."]}, "run_times": {"this_property": ["r²SCAN+U single point, 14 runs (spin-polarised): from 14 s (34 atoms, 32 k-points) to 44 s (68 atoms, 18 k-points) on 16 vCPUs (AMD EPYC), summing to 6.5 min.", "r²SCAN+U single point (34 atoms, 32 k-points, spin-polarised): 34 s on 4 vCPUs (AMD EPYC).", "Together these used 1.8 vCPU-hours."]}}